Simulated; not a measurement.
{"formula": "TlAgTcCl6", "space_group": "P-31c", "property": "refractive index and optical absorption", "method": {"name": "r²SCAN+rVV10 by independent particles, moved to HSE06's gap, without excitons, local fields, phonons or spin–orbit coupling", "program": "dft", "known_error": "We have no test on magnets, and in our tests on 54 other crystals with direct gaps over 1.2 eV, it missed the refractive index measured below the gap by 3% on average."}, "notes": ["In a magnet one shift for all transitions is crude, and those within an ion's own shell, which colour many such crystals, are missing. With Tl, spin–orbit coupling could lower the edge by anything from almost nothing to about 1.2 eV, and no value from this spectrum is corrected for that. If p, d or f levels of Tl form a band edge, spin–orbit coupling mixes them, which can brighten a weak or forbidden transition, though not one that parity forbids.", "Spin–orbit coupling, which is left out, may change the gap and this spectrum.", "The onsets share the error of HSE06's gap. In our one test on a magnet of a 4d or 5d metal HSE06's gap was about 2 eV wider than the measured one, and in 44 magnetic insulators of 3d metals it missed by 0.7 eV on average.", "The remaining notes are on the crystal's structure and ground state.", "Without a U, the gap in r²SCAN+rVV10 of a compound with moments on an open d shell can be several times too narrow.", "r²SCAN+rVV10 can choose the wrong magnetic order, or give one to a crystal that really has none."], "caution": "Some of these results are doubtful; see the notes after them.", "structure": {"cell": {"a": 6.785, "c": 12.601}, "sites": [["Tl", "2b", 0, 0, 0], ["Ag", "2c", "1/3", "2/3", 0.25], ["Tc", "2d", "2/3", "1/3", 0.25], ["Cl", "12i", 0.0406, 0.3934, 0.641]], "relaxed_in": "r²SCAN+rVV10", "starting_structure": "a calculated one from the Alexandria database"}, "values": {"refractive_index_at_long_wavelengths": 2.08, "electronic_permittivity": 4.34, "refractive_index_at_589_nm": 2.31, "refractive_index_at_589_nm_by_polarisation": {"across c": 2.34, "along c": 2.24}, "birefringence_at_long_wavelengths": 0.05, "birefringence_at_589_nm": 0.107, "abbe_number": null, "onset_of_direct_absorption_at_1_per_μm_eV": 2.36, "onset_above_band_gap_eV": 0.09, "onset_of_direct_absorption_at_10_per_μm_eV": 2.46, "direct_absorption_at_589_nm_per_μm": 0, "efficiency_of_an_ideal_solar_cell_0.5_μm_thick_by_direct_absorption_percent": 14.6}, "ground_state": {"method": "r²SCAN+rVV10", "program": "dft", "energy_above_hull_meV_per_atom": 65, "magnetic_order": "antiferromagnetic"}, "notes_on_the_results": {"notes": ["Every transition is moved up by 0.93 eV, which makes the least direct gap 2.34 eV, as in HSE06. The band gap in HSE06 is 2.27 eV, and without phonons nothing is absorbed between the two.", "The transition across r²SCAN+rVV10's least direct gap is weak: its Kane energy 2|p|²/m is 0.03 eV, as a mean over polarisations (0.05 across c and 0.00 along c). No transition at that point up to 3.0 eV higher has a mean Kane energy of 1 eV.", "The polarisations' onsets lie close together: their spread, from where one reaches 1 per μm to where all do, is 0.03 eV.", "Up to 9 eV, the mean ε₂, smoothed by 0.1 eV, has 7 peaks, of which the lowest in energy and the most prominent are 2.7 at 2.6 eV, 4.2 at 6.2 eV, 4.8 at 7.1 eV and 4.1 at 7.7 eV.", "The mean index rises by 0.2745 from 656 to 486 nm, for an Abbe number of 4.8, which doesn't count, since the crystal absorbs at or near those wavelengths.", "Sunlight (AM1.5G) offers 9.4 mA/cm² above the band gap of 2.27 eV, of which a film 500 nm thick on a mirror, with no reflection at its front, absorbs 8.0 by direct transitions. With only the radiative loss of a perfect absorber with that gap, a film's efficiency would be 14.6%.", "The order of its spins splits polarisations that the given structure makes alike, so the spread of the onsets is unsure, and the birefringence may owe something to that order."]}, "run_times": {"this_property": ["HSE06 single point with band energies (36 atoms, 6 k-points, bands at 8 k-points, spin-polarised): 2.1 min on 32 vCPUs (Intel Xeon).", "r²SCAN+rVV10 single point with independent-particle optics (36 atoms, 54 k-points, 376 bands, k·p interpolation between the k-points, spin-polarised): 7.0 min on 16 vCPUs (Intel Xeon).", "r²SCAN+rVV10 single point with independent-particle optics (36 atoms, 54 k-points, 1 k-point for the optics, 75 empty bands, spin-polarised): 1.9 min on 16 vCPUs (Intel Xeon).", "Together these used 3.5 vCPU-hours."]}}